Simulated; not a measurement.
{"formula": "SrPtGe", "space_group": "P2_13", "property": "Seebeck coefficient against doping and temperature", "of": {"carriers": "holes"}, "method": {"name": "Boltzmann equation at a constant relaxation time, on HSE06's bands with spin–orbit coupling, as our own script fitted them to its levels and r²SCAN's", "program": "The DFT code and BoltzTraP2 26.3.1", "known_error": "In our tests on five undoped semimetals at 300 K, it had the wrong sign in two, and missed the measured coefficients by 8 to 79 μV/K, while it gave another, Fe₂VAl, a false gap of about 1 eV. In later tests with the DFT code on ScAs and WSi₂, whose bands overlap by over 1 eV, it had the right signs, and missed their small coefficients by up to 7 μV/K. Our only test on a doped crystal whose bands overlap by over 0.1 eV in r²SCAN was Cu₃SbSe₄, which is really a semiconductor, and there it missed measured coefficients by up to 370 μV/K."}, "notes": ["Each mass is that of one parabolic band with as many holes and the same conductivity or Seebeck coefficient. Those are of the holes alone, and count the undoped crystal's own among them.", "While one sign of carrier conducts, the coefficient depends on how the relaxation time changes with energy, and not on its length. The second set of values has scattering in proportion to the density of states, which in doped crystals missed measurements by more, nearly always falling short, and sometimes had the wrong sign. Among undoped semimetals it had the measured sign in CoSi, NbP, NbAs, TaAs and ScAs, but on r²SCAN's bands not in Fe₂VAl.", "Doping only moves the Fermi level in the static crystal's bands, which is crude at 10²¹ per cm³. Phonon drag and polarons are left out, and whether the crystal can be so doped or so heated isn't calculated."], "caution": "Some of these results are doubtful; see the notes after them.", "structure": {"cell": {"a": 6.627}, "sites": [["Sr", "4a", 0.1176, 0.1176, 0.1176], ["Pt", "4a", 0.8336, 0.8336, 0.8336], ["Ge", "4a", 0.4156, 0.4156, 0.4156]], "relaxed_in": "r²SCAN", "starting_structure": "a calculated one from the Materials Project"}, "values": {"net_doping_per_cm3": [1e+18, 1e+19, 1e+20, 1e+21], "seebeck_coefficient_microvolt_per_K": {"300 K": [6, 6, 7, 7], "600 K": [13, 13, 13, 14], "900 K": [20, 20, 20, 20]}, "seebeck_coefficient_with_scattering_by_density_of_states_microvolt_per_K": {"300 K": [-1, -1, -1, -2], "600 K": [0, 0, -1, -5], "900 K": [1, 1, 1, -7]}, "conductivity_over_relaxation_time_1e18_per_ohm_m_s": {"300 K": [150, 150, 150, 170], "600 K": [150, 150, 150, 170], "900 K": [150, 150, 150, 170]}, "undoped_seebeck_coefficient_microvolt_per_K": {"300 K": 6, "600 K": 13, "900 K": 20}, "undoped_seebeck_coefficient_with_scattering_by_density_of_states_microvolt_per_K": {"300 K": -1, "600 K": 0, "900 K": 1}, "undoped_conductivity_over_relaxation_time_1e18_per_ohm_m_s": {"300 K": 150, "600 K": 150, "900 K": 150}, "undoped_carriers_of_each_sign_per_cm3": {"300 K": 1.1e+21, "600 K": 1.1e+21, "900 K": 1.2e+21}, "fermi_level_below_the_valence_band_top_eV": {"300 K": [0.84, 0.84, 0.85, 0.98], "600 K": [0.84, 0.84, 0.85, 0.98], "900 K": [0.83, 0.83, 0.84, 0.97]}, "conductivity_mass_in_electron_masses": {"300 K": [0.33, 0.33, 0.34, 0.38], "600 K": [0.34, 0.34, 0.34, 0.39], "900 K": [0.35, 0.35, 0.35, 0.4]}, "seebeck_mass_in_electron_masses": {"300 K": [0.67, 0.67, 0.68, 0.74], "600 K": [0.67, 0.68, 0.68, 0.73], "900 K": [0.68, 0.68, 0.68, 0.73]}, "highest_power_factor_over_relaxation_time_1e10_W_per_m_K2_s": {"300 K": 0.89, "600 K": 3.3, "900 K": 6.7}, "doping_at_that_power_factor_per_cm3": {"300 K": 1e+21, "600 K": 1e+21, "900 K": 1e+21}, "seebeck_coefficient_at_that_power_factor_microvolt_per_K": {"300 K": 7, "600 K": 14, "900 K": 20}, "overlap_of_these_bands_eV": 1.41}, "ground_state": {"method": "r²SCAN", "program": "dft", "energy_above_hull_meV_per_atom": 0, "magnetic_order": "none"}, "notes_on_the_results": {"notes": ["Those differ slightly, which adds to the error of any difference between the runs, and can by itself fail a check.", "The bands are r²SCAN's, corrected by a fit to HSE06's own levels at 46 k-points. Near the edges the fit misses a point that is left out of it by about 8 meV, on average.", "The bands have an overlap of 1.41 eV, against an overlap of 1.28 eV in r²SCAN with spin–orbit coupling. A narrow gap or an overlap can change much with the method, and these results with it.", "Within 0.3 eV of their top, the valence bands have maxima at R (one valley). Valleys with a barrier of under 15 meV between them count as one.", "BoltzTraP2 interpolated the bands from 569 k-points that symmetry leaves distinct, and misses further points in and around the overlap by about 3 meV.", "If the real crystal has a gap, even HSE06 may leave it too narrow or closed, since the structure was relaxed without one, which can move the bonds that set it.", "The undoped crystal's own electrons and holes change the coefficient by 10 μV/K or more up to 10²¹ per cm³ at 300 K, up to 10²¹ at 600 K and up to 10²¹ at 900 K, and the second set's often at heavier doping and lower temperature too. Those values hang on the overlap, and on giving electrons and holes the same relaxation time.", "The undoped values hang on the overlap, and the coefficient above all on the assumption that electrons and holes have the same relaxation time. At 300 K the two sets disagree even in its sign, so the bands alone don't settle it.", "The highest power factor is sought among the dopings of 10¹⁷ to 10²¹ per cm³ that give the coefficient the carriers' own sign, and leave the Fermi level within 0.5 eV of the overlap. At 300, 600 and 900 K it is still rising at one of those limits. At 300, 600 and 900 K its coefficient is under 100 μV/K in size, so the carriers' own conduction of heat would leave a poor thermoelectric."]}, "run_times": {"this_property": ["r²SCAN+SOC single point with band energies, 9 runs (12 atoms, 250 k-points): from 25 s (bands at 4 k-points) to 1.7 min (bands at 90 k-points) on 16 vCPUs (AMD EPYC), summing to 12 min.", "Gaussian-process model of a hybrid's correction to the bands, 4 runs: 2 s each on 4 vCPUs, summing to 8 s.", "HSE06+SOC single point with band energies, 6 runs (12 atoms, 3×3×3 k-mesh, bands at 6 k-points, light settings): 2.0 to 2.3 min each on 32 vCPUs (AMD EPYC), summing to 13 min.", "HSE06+SOC single point with band energies (12 atoms, 3×3×3 k-mesh, bands at 6 k-points, light settings): 2.2 min on 32 vCPUs (AMD EPYC).", "r²SCAN+SOC single point with band energies, 3 runs (12 atoms, 250 k-points): from 25 s (bands at 8 k-points) to 44 s (bands at 44 k-points) on 16 vCPUs (AMD EPYC), summing to 1.7 min.", "BoltzTraP2, band interpolation and Boltzmann transport (12 atoms, 28 bands, 569 irreducible k-points): 11 s on 4 vCPUs (Intel Xeon).", "BoltzTraP2, band interpolation and search for valleys (12 atoms, 28 bands, 569 irreducible k-points): 7 s on 4 vCPUs (Intel Xeon).", "Together these used 12 vCPU-hours."]}}